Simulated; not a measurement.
{"formula": "CrTiV2O6", "space_group": "R3", "property": "effective masses", "method": {"name": "r²SCAN+U without spin–orbit coupling or phonons, as the bare bands' conductivity masses, averaged over each edge's carriers at 300 K", "program": "The DFT code and BoltzTraP2 26.3.1"}, "notes": ["A carrier's mass is the harmonic mean over directions.", "The distance to the next band is the least at one k-point, among the states within 0.1 eV of the edge.", "The moments are held in their order, which a real crystal may have lost at 300 K. Another order, even of nearly the same energy, can halve or double a heavy mass.", "Values are capped at 50 mₑ. A heavier mass is only rough, and the interpolation's noise can make it far too light.", "These masses can depend strongly on the U, and with the same U two codes differed by a quarter in one of our tests. Real carriers in such a crystal may hop as small polarons, which are left out.", "The remaining notes are on the crystal's structure and ground state.", "In our tests on oxides, the gap in r²SCAN with a U missed measured ones by 0.5 eV on average, and was about as often too wide as too narrow.", "r²SCAN+U can choose the wrong magnetic order, or give one to a crystal that really has none."], "caution": "Some of these results are doubtful; see the notes after them.", "structure": {"cell": {"a": 5.036, "c": 13.861}, "sites": [["Cr", "3a", 0, 0, 0], ["Ti", "3a", 0, 0, 0.4971], ["V", "3a", 0, 0, 0.1991], ["V", "3a", 0, 0, 0.6944], ["O", "9b", 0.0094, 0.6924, 0.5951], ["O", "9b", 0.0195, 0.3731, 0.7651]], "relaxed_in": "r²SCAN+U (U = 1 eV on Cr, 1.4 eV on Ti and 1 eV on V)", "starting_structure": "a calculated one from the Alexandria database"}, "values": {"electron_mass_mₑ": 21, "electron_masses_by_direction_mₑ": {"in the ab plane": 16, "along c": "over 50"}, "electron_density_of_states_mass_mₑ": 25, "effective_density_of_conduction_states_at_300_K_per_cm3": 3.1e+21, "distance_to_the_next_conduction_band_of_its_spin_eV": 0.37, "hole_mass_mₑ": 24, "hole_masses_by_direction_mₑ": {"in the ab plane": 17, "along c": "over 50"}, "hole_density_of_states_mass_mₑ": 24, "effective_density_of_valence_states_at_300_K_per_cm3": 3e+21, "distance_to_the_next_valence_band_of_its_spin_eV": 0.0}, "ground_state": {"method": "r²SCAN+U", "program": "dft", "energy_above_hull_meV_per_atom": 14, "magnetic_order": "antiferromagnetic"}, "notes_on_the_results": {"notes": ["Electrons: 15.5 mₑ in the ab plane and 65 along c, with a harmonic mean of 20.8. Their density-of-states mass, with all bands and valleys, is 24.7 mₑ. At the edge's own wavevector, the next band of its spin lies 0.51 eV higher. Among the states within 0.1 eV of the edge, that vertical distance falls to about 0.37 eV.", "Holes: 17.1 mₑ in the ab plane and 95 along c, with a harmonic mean of 23.5. Their density-of-states mass, with all bands and valleys, is 24.2 mₑ. At the edge's own wavevector, the next band of its spin lies 0.05 eV lower. Among the states within 0.1 eV of the edge, that vertical distance falls to zero.", "The gap of these bands, 0.75 eV, is well under HSE06's, 1.41, but HSE06 can overstate the gaps of such compounds, so either may be the nearer.", "The magnetic cell is twice as large as the crystal's primitive cell. That folds the bands, so the next band can be the same one, brought from another wavevector.", "The remaining notes are on the crystal's structure and ground state.", "The crystal's relaxation began in space group P1 with 10 atoms in the primitive cell, and ended within 0.03 Å of the higher symmetry of space group R3.", "Another structure of this formula, one from our own calculations in space group R3 too but with its atoms arranged differently, lies 12 meV per atom below the crystal."], "on_the_method": {"known_error": "We have no test on magnets or on bands as narrow as its electrons' and holes', whose masses depend strongly on the functional and the U, and whose real carriers often hop as small polarons."}}, "run_times": {"this_property": ["r²SCAN+U single point with band energies, 5 runs (20 atoms, 242 k-points, spin-polarised): from 20 s (bands at 2 k-points) to 98 s (bands at 320 k-points) on 16 vCPUs (AMD EPYC), summing to 4.3 min.", "BoltzTraP2, band interpolation and Boltzmann transport (20 atoms, 12 bands, 169 irreducible k-points): 7 s on 4 vCPUs (Intel Xeon).", "Together these used 70 vCPU-minutes."]}}